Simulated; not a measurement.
{"formula": "Ba2CuTeO6", "space_group": "I4/mmm", "property": "band gap and magnetic moments under pressure", "method": {"name": "r²SCAN, from cells of slightly less and more volume with the shape and atoms relaxed, at 0 K", "program": "dft", "known_error": "In our tests of r²SCAN on nine mostly stiff crystals without moments, the gap's dE/d ln V was on average 1.0 eV from the measured one and its dE/dP 7 meV per GPa, though a soft crystal's error per GPa can be many times that, and those tests say nothing of a magnet's slopes."}, "notes": ["The slopes leave out spin–orbit coupling, which can change them.", "The remaining notes are on the crystal's structure and ground state.", "A real form can lie above another if it is made at high pressure or temperature. DFT can also misrank two forms, as r²SCAN puts rutile above anatase, and hcp Co above bcc.", "r²SCAN can choose the wrong magnetic order, or give one to a crystal that really has none."], "caution": "Some of these results are doubtful; see the notes after them.", "values": {"gap_slope_with_pressure_meV_per_GPa": null, "gap_slope_with_log_volume_eV": null, "least_direct_gap_slope_with_log_volume_eV": 2.67, "log_moment_slope_with_log_volume": -0.11, "hydrostatic_bulk_modulus_GPa": 112}, "structure": {"cell": {"a": 5.588, "c": 8.729}, "sites": [["Ba", "4d", 0, 0.5, 0.25], ["Cu", "2a", 0, 0, 0], ["Te", "2b", 0, 0, 0.5], ["O", "4e", 0, 0, 0.2813], ["O", "8h", 0.2524, 0.2524, 0]], "relaxed_in": "r²SCAN", "starting_structure": "a measured one from the Crystallography Open Database"}, "ground_state": {"method": "r²SCAN", "program": "dft", "energy_above_hull_meV_per_atom": 7, "band_gap_eV": 1.02, "band_gap_with_spin_orbit_eV": 1.01, "magnetic_order": "antiferromagnetic"}, "notes_on_the_results": {"notes": ["With 2% less and more volume (steps of 0.02 in ln V), and the shape and atoms relaxed, in the same magnetic order, the pressure changes by +2.36 and −2.11 GPa, which is a bulk modulus of 112 GPa. Each 1% of volume changes a by 0.17% and c by 0.66%.", "The r²SCAN gap changes by −71 meV when squeezed and by +21 meV when stretched. Those make no single slope. The squeezed side alone gives a dE/d ln V of 3.57 eV and the stretched side 1.03, and neither counts as a result.", "The least direct gap changes by −58 meV when squeezed and by +49 meV when stretched, so its dE/d ln V is 2.67 eV and its dE/dP is −23.9 meV per GPa.", "The integral of the spin density's size, which is 0.09 μB per atom, changes by +0.21% when squeezed and by −0.22% when stretched, so d ln m/d ln V is −0.11.", "The remaining notes are on the crystal's structure and ground state.", "The crystal's relaxation began in space group I4/m with 10 atoms in the primitive cell, and ended within 0.03 Å of the higher symmetry of space group I4/mmm.", "The crystal lies 7 meV per atom above another structure of this formula, one from the Materials Project in space group P-1.", "Without a U, the gap in r²SCAN of a compound with moments on an open d shell can be several times too narrow."]}, "run_times": {"this_property": ["r²SCAN relaxation in a fixed cell, 7 runs (20 atoms, 150 k-points, spin-polarised): from 17 s (1 step) to 37 s (3 steps) on 16 vCPUs (AMD EPYC), summing to 3.0 min.", "r²SCAN single point with band energies, 3 runs (20 atoms, 150 k-points, bands at 55 k-points, spin-polarised): 23 to 26 s each on 16 vCPUs (AMD EPYC), summing to 73 s.", "Together these used 67 vCPU-minutes."]}}